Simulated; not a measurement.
{"formula": "DyPS4", "space_group": "I4_1/acd", "property": "point defect", "of": {"defect": "O on S's site", "site": ["S", "32g", 0.0661, 0.0042, 0.8394]}, "method": {"name": "HSE06 supercell at one k-point, with the atoms held where r²SCAN left them after a search in PBEsol, and corrected for its size", "program": "VASP 6.6.1, with our DFT code for the band gap and the permittivities, and pydefect 0.10.1 for the correction"}, "notes": ["An electron that might trap itself beside it wasn't sought. Only the nearest neighbours are listed, so longer bonds may be left out.", "The remaining notes are on the crystal's structure and ground state.", "Dy is calculated as trivalent, with its 4f electrons held in the core, so their moment and levels are left out. Its PAW file is pslibrary's, regenerated with an added f projector that was set by agreement with VASP.", "The gap in r²SCAN is usually too narrow, but the 4f levels that are left out, above all Pr's and Tb's, can really lie inside a wide gap, and make the real one narrower still."], "caution": "Some of these results are doubtful; see the notes after them.", "values": {"host_band_gap_eV": 3.21, "stable_charges": null, "transition_levels": [{"charges": "+1/0", "above_valence_band_eV": null, "below_conduction_band_eV": null}]}, "structure": {"origin_choice": 2, "cell": {"a": 10.723, "c": 19.05}, "sites": [["Dy", "8a", 0, 0.25, 0.375], ["Dy", "8b", 0, 0.25, 0.125], ["P", "16e", 0.0376, 0, 0.25], ["S", "32g", 0.0661, 0.0042, 0.8394], ["S", "32g", 0.0878, 0.1134, 0.0033]], "relaxed_in": "r²SCAN", "starting_structure": "a measured one from the Crystallography Open Database"}, "ground_state": {"method": "r²SCAN", "program": "our DFT code", "energy_above_hull_meV_per_atom": 0, "magnetic_order_without_4f_moments": "none"}, "notes_on_the_results": {"notes": ["Charges from +2 to −2 were calculated, in a supercell of 48 atoms whose images lie 10.7 Å apart. There, at one mean-value k-point, away from Γ, VASP relaxed 19 defect structures with PBEsol, and then, with r²SCAN, the best at each charge that the defect held. A relaxation stops, often at its first step in the second functional, once it is predicted to gain under 4 meV more in the first or 8 meV in the second, and that gain is counted. One that runs out of steps may have up to 50 meV left. The size correction (after Kumagai and Oba) uses a static permittivity of 10.3 to 11.7 by axis. Of two sites it is on the one that is lowest at a charge of 0, by 0.09 eV in PBEsol. Its other charges were started only there, and on another site its levels may differ.", "VASP then ran HSE06 on five of the defect's structures and on the perfect cell, with the atoms held. Those are the states that were stable in r²SCAN or might become so, and the hybrid hasn't tested any other charge. The valence-band top is the perfect cell's highest level, moved by r²SCAN's step from its k-point to the true top, and the gap of 3.2 eV is HSE06's by our DFT code. The 4f electrons of Dy are held in the core, so any band edge, level or trapping that they would bring is left out.", "The study in r²SCAN has these doubts. A hole traps itself beside it by 0.26 eV, and in the perfect crystal by 0.19 eV, so the defect hardly binds it, and the energy and levels at a charge of +1 aren't counted. The hybrid ran only on its structures, so a level beside a charge of +1 isn't settled here either.", "As the Fermi level rises through the gap, the defect's charge seems to go from +1 to 0. (+1/0) isn't settled, and came out 0.04 eV above the valence-band top and 3.17 eV below the conduction-band bottom. No negative state was found to be stable in the gap (though the crossing (0/−1) lies only 0.01 eV inside the conduction band).", "Counting from the valence-band top, the study from r²SCAN's energies, in the same gap, has (+1/0) at 0.26 eV. That study's energy at a charge of +1 isn't plain r²SCAN's, whose self-interaction tends to spread a carrier. The trapped hole's energy is taken from its orbital, as calculated in the same structure without that carrier. Not all of that study's levels are settled.", "At a charge of 0, it has 1 P at 1.55 Å and 1 Dy at 2.22 Å, where S had 1 P at 2.03 Å and 2 Dy at 2.81 to 2.90 Å (of which 1 Dy is now 3.56 Å away), and lies 0.6 Å off the site. At a charge of +1, with one unpaired electron and 77% of the atoms' spin on two S, it has 1 P at 1.55 Å and 1 Dy at 2.21 Å, where S had 1 P at 2.03 Å and 2 Dy at 2.81 to 2.90 Å (of which 1 Dy is now 3.55 Å away), and lies 0.6 Å off the site.", "HSE06 often makes so wide a gap too narrow, by a few tenths of an eV or, in the widest, by over 2 eV, so levels may lie further from one edge or both than is given, and one just inside the true gap may be missed."], "on_the_method": {"known_error": "This sort of defect wasn't checked systematically, but donors' levels deeper than 0.1 eV were 0.3 eV from measured ones on average, and anion vacancies' 0.5 eV."}}, "run_times": {"this_property": ["Our DFT code, r²SCAN single point (48 atoms, 16 k-points): 21 s on 4 vCPUs (Intel Xeon).", "Our DFT code, HSE06 single point with band energies (48 atoms, 2×2×2 k-mesh, bands at 2 k-points): 3.8 min on 32 vCPUs (AMD EPYC).", "Our DFT code, r²SCAN single point with band energies (48 atoms, 16 k-points, bands at 4 k-points): 16 s on 16 vCPUs (AMD EPYC).", "Our DFT code, r²SCAN DFPT Γ-point phonons, permittivity and Born charges with their ground state (48 atoms, 16 k-points, 16-point k-mesh for the field's response in a reduced basis): 17 min on 32 vCPUs (AMD EPYC).", "pydefect, finite-size charge corrections, 33 runs: 2 to 5 s each on 4 vCPUs, summing to 83 s.", "Its runs, timed or not, include those on the perfect crystal, and the semilocal search for the defect's structures."]}}